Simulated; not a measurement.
{"formula": "EuCl2", "space_group": "Pnma", "property": "lattice thermal conductivity", "of": {"temperature_K": 300}, "method": {"name": "the phonons' Boltzmann equation with three-phonon, four-phonon and isotope scattering but none by spins, and wave-like tunnelling between branches, on forces from r²SCAN+rVV10", "program": "The DFT code, phono3py 4.13 and FourPhonon 1.3, with our own scripts for the force constants", "known_error": "In our test of r²SCAN near 300 K on 7 crystals with such strongly damped phonons, it was typically a factor of 1.4 from the measured value, and mostly too low. None of those was a metal or a magnet, or held hydrogen."}, "notes": ["The conductivity is a mean over directions, for the perfect lattice as it is at 0 K, whether or not that survives to this temperature.", "The force constants were fitted to the forces in 118 randomly displaced supercells, with Born charges found by perturbation theory with PBEsol+U, on the crystal as relaxed in that, with a U of 8.8 eV on Eu.", "The forces are those of the ferromagnetic state that was calculated, at 0 K. Heat that the spins carry is left out, and so is their scattering of phonons. That scattering would lower the lattice's part, above all where the spins are disordered. In our test at 300 K, MnF₂, MnO and MnTe, and NiO and Fe₂O₃ with a U, came out at 0.7 to 1.4 times their measured conductivities, but Cr₂O₃ at 3.4 times.", "The strongest bonds set the cubic forces' share, which says little of a loosely held atom.", "The carriers' medians are weighted by the heat that each mode carries, and that of the free path needn't be the product of the other two. These medians follow whichever modes still carry the heat, so more scattering can raise them.", "Branches are counted from the lowest at each wavevector.", "The phonons' mesh has 637 wavevectors, and a listed mode's share of the heat is that of all its equivalent wavevectors together. The modes nearest Γ also stand for the longer waves that the mesh misses, so their shares, and those of the lowest frequencies, depend on the mesh. The four-phonon rates are sampled at random, so the lifetime and share of a mode that is scattered mostly that way can be far off.", "Tunnelling between branches is in the conductivity, and is left out of the shares of the heat and of the medians.", "An element's sites are numbered in the order in which the structure lists them.", "The heat capacity and the diffusivity too are the vibrations' alone.", "Wavevectors q are in the reciprocal axes of the conventional cell.", "The remaining notes are on the crystal's structure and ground state.", "r²SCAN can make the volume of a compound of divalent Eu 5% too small.", "Going by its formulas, the lowest mixture of competing phases holds more trivalent Eu than the crystal does. r²SCAN binds that ion too weakly, and so puts the crystal too low against that mixture, by up to about 30 meV per atom.", "r²SCAN puts europium's filled 4f states too high, so the real gap may be much wider than r²SCAN's.", "r²SCAN+rVV10 can choose the wrong magnetic order, or give one to a crystal that really has none."], "caution": "Some of these results are doubtful; see the notes after them.", "structure": {"cell": {"a": 7.447, "b": 4.435, "c": 8.902}, "sites": [["Eu", "4c", 0.2496, 0.25, 0.118], ["Cl", "4c", 0.0248, 0.25, 0.8334], ["Cl", "4c", 0.1435, 0.25, 0.4291]], "relaxed_in": "r²SCAN+rVV10", "starting_structure": "a calculated one from the Materials Project"}, "values": {"conductivity_W_per_m_K": 0.85, "conductivity_by_axis_W_per_m_K": {"a": 0.9, "b": 0.85, "c": 0.81}, "isotopically_pure_conductivity_W_per_m_K": 0.85, "conductivity_in_100_nm_grains_W_per_m_K": 0.74, "conductivity_by_axis_within_one_100_nm_grain_W_per_m_K": {"a": 0.76, "b": 0.76, "c": 0.69}, "frequency_below_which_heat_is_carried_in_100_nm_grains_cm-1": {"50%": 37, "90%": 133}, "percent_of_heat_by_the_lowest_three_branches_in_100_nm_grains": 60, "lattice_thermal_diffusivity_mm2_per_s": 0.52, "isochoric_heat_capacity_MJ_per_m3_K": 1.62, "heat_carriers": {"median_free_path_nm": 8.9, "median_speed_km_per_s": 1.7, "median_lifetime_ps": 4.9, "percent_of_heat_capacity_that_carries_half_the_heat": 0.95}, "frequency_below_which_heat_is_carried_cm-1": {"50%": 33, "90%": 122}, "percent_of_heat_by_frequency_cm-1": {"0 to 20": 21, "20 to 40": 40, "40 to 60": 15, "60 to 80": 9, "80 to 100": 4, "100 to 120": 1, "120 to 140": 3, "140 to 160": 2, "160 to 180": 1, "over 180": 4}, "percent_of_heat_by_branch": {"1": 20, "2": 23, "3": 23, "4": 4, "5": 3, "6": 3, "7 to 36": 24}, "modes_that_carry_the_most_heat": [{"branch": 3, "at": "q = (1/7, 0, 0)", "equivalent_wavevectors": 2, "frequency_cm-1": 23, "speed_km_per_s": 3.6, "lifetime_ps": 22, "percent_of_heat": 3.9}, {"branch": 3, "at": "q = (0, 0, 1/7)", "equivalent_wavevectors": 2, "frequency_cm-1": 21, "speed_km_per_s": 3.8, "lifetime_ps": 25, "percent_of_heat": 3.9}, {"branch": 3, "at": "q = (1/7, 0, 1/7)", "equivalent_wavevectors": 4, "frequency_cm-1": 30, "speed_km_per_s": 3.4, "lifetime_ps": 10, "percent_of_heat": 2.6}, {"branch": 3, "at": "q = (0, 1/13, 0)", "equivalent_wavevectors": 2, "frequency_cm-1": 19, "speed_km_per_s": 3.1, "lifetime_ps": 22, "percent_of_heat": 2.5}, {"branch": 2, "at": "q = (1/7, 1/13, 0)", "equivalent_wavevectors": 4, "frequency_cm-1": 15, "speed_km_per_s": 1.7, "lifetime_ps": 40, "percent_of_heat": 2.5}, {"branch": 3, "at": "q = (0, 1/13, 1/7)", "equivalent_wavevectors": 4, "frequency_cm-1": 27, "speed_km_per_s": 3.3, "lifetime_ps": 9.8, "percent_of_heat": 2.2}, {"branch": 1, "at": "q = (1/7, 1/13, 1/7)", "equivalent_wavevectors": 8, "frequency_cm-1": 17, "speed_km_per_s": 1.7, "lifetime_ps": 18, "percent_of_heat": 2.0}, {"branch": 3, "at": "q = (1/7, 1/13, 1/7)", "equivalent_wavevectors": 8, "frequency_cm-1": 36, "speed_km_per_s": 3.1, "lifetime_ps": 5.6, "percent_of_heat": 2.0}], "heat_capacity_weighted_anharmonic_linewidth_percent_of_frequency": 5.4, "cubic_forces_at_classical_thermal_displacements_percent_of_harmonic": 20, "four_phonon_percent_of_heat_carrying_phonons_scattering": 17, "tunnelling_percent_of_conductivity": 22}, "ground_state": {"method": "r²SCAN+rVV10", "program": "dft", "energy_above_hull_meV_per_atom": 0, "magnetic_order": "ferromagnetic"}, "notes_on_the_results": {"notes": ["The conductivity would be 17% higher without four-phonon scattering, and unchanged in the relaxation-time approximation.", "Our own correction for the longest sound waves, which phono3py's mesh samples poorly, gives 11% of the conductivity.", "The grains' walls are taken to scatter every phonon. The conductivity in grains includes 0.19 W/(m K) of tunnelling, which was calculated again with the walls' scattering added to the modes' widths. The values by axis within one grain include tunnelling.", "Tunnelling isn't calculated again for the mean values without four-phonon scattering and with one isotope of each element, but is held at 0.18 W/(m K).", "By the fitted force constants, the lowest optical mode at Γ is 40 cm⁻¹, moving the atoms mostly along b, with 83% of its kinetic energy on Eu and 17% on Cl; and the lowest mode of the waves that double the cell, at q = (0, 0, 1/2), is 27 cm⁻¹, moving the atoms mostly along b, with 75% of its kinetic energy on Eu and 25% on Cl (13% on Cl2 and 12% on Cl1). Under 40 cm⁻¹ the fit can be off by tens of cm⁻¹, and can hide a weak instability. A mode can be low because its atoms are heavy, so these shares needn't show which atom is held most loosely.", "At 300 K its phonons are strongly damped. Heat then also shifts their frequencies, which is left out, and can change the value by a third or more.", "A separate calculation of its harmonic spectrum, by frozen waves, found no imaginary mode at its own wavevectors."]}, "run_times": {"this_property": ["Drawing of randomly displaced supercells: 1 s on 4 vCPUs (AMD EPYC).", "r²SCAN+rVV10 single point, 122 runs (spin-polarised): from 15 s (36 atoms, 2×2×2 k-mesh) to 80 s (60 atoms, 9 k-points) on 16 vCPUs, summing to 73 min.", "PBEsol+U single point, 2 runs (12 atoms, spin-polarised): 14 s (45 k-points) and 29 s (144 k-points) on 4 vCPUs (AMD EPYC).", "PBEsol+U relaxation (12 atoms, 45 k-points, spin-polarised, 4 steps): 23 s on 4 vCPUs (AMD EPYC).", "PBEsol+U single point with band energies (12 atoms, 144 k-points, bands at 70 k-points, spin-polarised): 20 s on 16 vCPUs (AMD EPYC).", "PBEsol+U single point with band energies (12 atoms, 144 k-points, bands at 16 k-points, spin-polarised): 33 s on 4 vCPUs (AMD EPYC).", "PBEsol+U DFPT permittivity and Born charges with their ground state (12 atoms, 45 k-points, further k-points of its own for the field's response, spin-polarised): 46 s on 16 vCPUs (AMD EPYC).", "phono3py and FourPhonon, phonon Boltzmann transport with three-phonon scattering and randomly sampled four-phonon processes, after a fit of force constants to given forces (12 atoms, 637 three-phonon q-points): 2.6 min on 16 vCPUs (Intel Xeon).", "Together these used 21 vCPU-hours."]}}